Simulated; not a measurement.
{"formula": "Fe5Si3O12", "space_group": "Cc", "property": "electric field gradients and quadrupole couplings", "method": {"name": "r²SCAN+U (U = 2.5 eV on Fe)", "program": "dft", "known_error": "In our tests on 74 crystals, none a known magnet or with a U, 83 quadrupole couplings lay typically 10% from the measured ones, but small ones can be far off, and in four salts with nearly degenerate d orbitals Fe's Mössbauer splittings were mostly 1.6 to 3 times too large."}, "notes": ["The gradients are for atoms at rest. Vzz is the tensor's principal value of largest size. A coupling is the size of eQVzz/h, for the isotope's tabulated quadrupole moment Q (Stone, IAEA, INDC(NDS)-0833, 2021). A site's number counts its element's sites in the structure's order.", "The remaining notes are on the crystal's structure and ground state.", "The crystal's structure is within 0.1 Å of space group R-3c.", "In our tests on oxides, the gap in r²SCAN with a U missed measured ones by 0.5 eV on average, and was about as often too wide as too narrow.", "r²SCAN+U can choose the wrong magnetic order, or give one to a crystal that really has none.", "With a U, an order of the d orbitals can distort a crystal far more than it really does."], "caution": "The crystal's structure or ground state is in some doubt; see the notes after the results.", "values": {"sites": {"Fe1": {"Vzz_1e21_V_per_m2": 1.33, "asymmetry": 0.01}, "Fe2": {"Vzz_1e21_V_per_m2": 19.2, "asymmetry": 0.53}, "Fe3": {"Vzz_1e21_V_per_m2": 19.1, "asymmetry": 0.62}, "Fe4": {"Vzz_1e21_V_per_m2": 18.8, "asymmetry": 0.7}, "Fe5": {"Vzz_1e21_V_per_m2": 19.3, "asymmetry": 0.53}, "Fe6": {"Vzz_1e21_V_per_m2": 1.41, "asymmetry": 0.16}, "Fe7": {"Vzz_1e21_V_per_m2": 1.4, "asymmetry": 0.15}, "Fe8": {"Vzz_1e21_V_per_m2": 19.2, "asymmetry": 0.51}, "Fe9": {"Vzz_1e21_V_per_m2": 19.0, "asymmetry": 0.67}, "Fe10": {"Vzz_1e21_V_per_m2": 1.38, "asymmetry": 0.2}, "Si1": {"Vzz_1e21_V_per_m2": -1.79, "asymmetry": 0.21}, "Si2": {"Vzz_1e21_V_per_m2": -1.94, "asymmetry": 0.22}, "Si3": {"Vzz_1e21_V_per_m2": -1.86, "asymmetry": 0.24}, "Si4": {"Vzz_1e21_V_per_m2": -1.88, "asymmetry": 0.2}, "Si5": {"Vzz_1e21_V_per_m2": -1.8, "asymmetry": 0.23}, "Si6": {"Vzz_1e21_V_per_m2": -1.94, "asymmetry": 0.15}, "O1": {"Vzz_1e21_V_per_m2": 5.02, "asymmetry": 0.37, "Vzz_axis": "towards a neighbouring Si", "isotope": "17O", "quadrupole_coupling_size_MHz": 3.11, "highest_NQR_line_MHz": 0.909}, "O2": {"Vzz_1e21_V_per_m2": 4.74, "asymmetry": 0.24, "Vzz_axis": "towards a neighbouring Si", "isotope": "17O", "quadrupole_coupling_size_MHz": 2.94, "highest_NQR_line_MHz": 0.871}, "O3": {"Vzz_1e21_V_per_m2": 4.85, "asymmetry": 0.24, "Vzz_axis": "towards a neighbouring Si", "isotope": "17O", "quadrupole_coupling_size_MHz": 3.0, "highest_NQR_line_MHz": 0.891}, "O4": {"Vzz_1e21_V_per_m2": 4.88, "asymmetry": 0.37, "Vzz_axis": "towards a neighbouring Si", "isotope": "17O", "quadrupole_coupling_size_MHz": 3.02, "highest_NQR_line_MHz": 0.883}, "O5": {"Vzz_1e21_V_per_m2": 4.73, "asymmetry": 0.24, "Vzz_axis": "towards a neighbouring Si", "isotope": "17O", "quadrupole_coupling_size_MHz": 2.93, "highest_NQR_line_MHz": 0.868}, "O6": {"Vzz_1e21_V_per_m2": 4.81, "asymmetry": 0.31, "Vzz_axis": "towards a neighbouring Si", "isotope": "17O", "quadrupole_coupling_size_MHz": 2.98, "highest_NQR_line_MHz": 0.878}, "O7": {"Vzz_1e21_V_per_m2": 5.05, "asymmetry": 0.4, "Vzz_axis": "towards a neighbouring Si", "isotope": "17O", "quadrupole_coupling_size_MHz": 3.12, "highest_NQR_line_MHz": 0.91}, "O8": {"Vzz_1e21_V_per_m2": 5.0, "asymmetry": 0.44, "Vzz_axis": "towards a neighbouring Si", "isotope": "17O", "quadrupole_coupling_size_MHz": 3.1, "highest_NQR_line_MHz": 0.897}, "O9": {"Vzz_1e21_V_per_m2": 4.82, "asymmetry": 0.27, "Vzz_axis": "towards a neighbouring Si", "isotope": "17O", "quadrupole_coupling_size_MHz": 2.98, "highest_NQR_line_MHz": 0.883}, "O10": {"Vzz_1e21_V_per_m2": 4.77, "asymmetry": 0.21, "Vzz_axis": "towards a neighbouring Si", "isotope": "17O", "quadrupole_coupling_size_MHz": 2.95, "highest_NQR_line_MHz": 0.878}, "O11": {"Vzz_1e21_V_per_m2": 4.73, "asymmetry": 0.21, "Vzz_axis": "towards a neighbouring Si", "isotope": "17O", "quadrupole_coupling_size_MHz": 2.93, "highest_NQR_line_MHz": 0.871}, "O12": {"Vzz_1e21_V_per_m2": 4.85, "asymmetry": 0.24, "Vzz_axis": "towards a neighbouring Si", "isotope": "17O", "quadrupole_coupling_size_MHz": 3.0, "highest_NQR_line_MHz": 0.89}, "O13": {"Vzz_1e21_V_per_m2": 4.98, "asymmetry": 0.32, "Vzz_axis": "towards a neighbouring Si", "isotope": "17O", "quadrupole_coupling_size_MHz": 3.08, "highest_NQR_line_MHz": 0.906}, "O14": {"Vzz_1e21_V_per_m2": 4.79, "asymmetry": 0.23, "Vzz_axis": "towards a neighbouring Si", "isotope": "17O", "quadrupole_coupling_size_MHz": 2.97, "highest_NQR_line_MHz": 0.88}, "O15": {"Vzz_1e21_V_per_m2": 4.75, "asymmetry": 0.23, "Vzz_axis": "towards a neighbouring Si", "isotope": "17O", "quadrupole_coupling_size_MHz": 2.94, "highest_NQR_line_MHz": 0.873}, "O16": {"Vzz_1e21_V_per_m2": 5.01, "asymmetry": 0.3, "Vzz_axis": "towards a neighbouring Si", "isotope": "17O", "quadrupole_coupling_size_MHz": 3.1, "highest_NQR_line_MHz": 0.914}, "O17": {"Vzz_1e21_V_per_m2": 5.07, "asymmetry": 0.41, "Vzz_axis": "towards a neighbouring Si", "isotope": "17O", "quadrupole_coupling_size_MHz": 3.14, "highest_NQR_line_MHz": 0.913}, "O18": {"Vzz_1e21_V_per_m2": 5.04, "asymmetry": 0.45, "Vzz_axis": "towards a neighbouring Si", "isotope": "17O", "quadrupole_coupling_size_MHz": 3.12, "highest_NQR_line_MHz": 0.903}, "O19": {"Vzz_1e21_V_per_m2": 4.6, "asymmetry": 0.29, "Vzz_axis": "towards a neighbouring Si", "isotope": "17O", "quadrupole_coupling_size_MHz": 2.85, "highest_NQR_line_MHz": 0.84}, "O20": {"Vzz_1e21_V_per_m2": 4.8, "asymmetry": 0.19, "Vzz_axis": "towards a neighbouring Si", "isotope": "17O", "quadrupole_coupling_size_MHz": 2.97, "highest_NQR_line_MHz": 0.885}, "O21": {"Vzz_1e21_V_per_m2": 4.67, "asymmetry": 0.25, "Vzz_axis": "towards a neighbouring Si", "isotope": "17O", "quadrupole_coupling_size_MHz": 2.89, "highest_NQR_line_MHz": 0.857}, "O22": {"Vzz_1e21_V_per_m2": 4.95, "asymmetry": 0.36, "Vzz_axis": "towards a neighbouring Si", "isotope": "17O", "quadrupole_coupling_size_MHz": 3.06, "highest_NQR_line_MHz": 0.896}, "O23": {"Vzz_1e21_V_per_m2": 4.82, "asymmetry": 0.4, "Vzz_axis": "towards a neighbouring Si", "isotope": "17O", "quadrupole_coupling_size_MHz": 2.98, "highest_NQR_line_MHz": 0.869}, "O24": {"Vzz_1e21_V_per_m2": 4.97, "asymmetry": 0.39, "Vzz_axis": "towards a neighbouring Si", "isotope": "17O", "quadrupole_coupling_size_MHz": 3.08, "highest_NQR_line_MHz": 0.898}}}, "structure": {"cell": {"a": 11.749, "b": 16.626, "c": 10.156, "beta": 125.18}, "sites": [["Fe", "4a", 0, 0.0005, 0], ["Fe", "4a", 0, 0.1262, 0.7489], ["Fe", "4a", 0.0018, 0.3731, 0.253], ["Fe", "4a", 0.0626, 0.314, 0.6226], ["Fe", "4a", 0.19, 0.0632, 0.3768], ["Fe", "4a", 0.2509, 0.2501, 0.9999], ["Fe", "4a", 0.2519, 0.2495, 0.5013], ["Fe", "4a", 0.3112, 0.437, 0.6244], ["Fe", "4a", 0.4421, 0.1868, 0.3762], ["Fe", "4a", 0.4998, 0.0007, 0.5002], ["Si", "4a", 0.0613, 0.1877, 0.1251], ["Si", "4a", 0.1888, 0.4367, 0.8766], ["Si", "4a", 0.2495, 0.3759, 0.2489], ["Si", "4a", 0.2506, 0.1236, 0.7497], ["Si", "4a", 0.311, 0.0633, 0.1244], ["Si", "4a", 0.4402, 0.3133, 0.8775], ["O", "4a", 0.0016, 0.0976, 0.1177], ["O", "4a", 0.0506, 0.2588, 0.4158], ["O", "4a", 0.0838, 0.208, 0.9837], ["O", "4a", 0.0867, 0.3939, 0.1019], ["O", "4a", 0.1164, 0.4915, 0.4148], ["O", "4a", 0.1355, 0.3458, 0.8781], ["O", "4a", 0.1446, 0.0493, 0.7131], ["O", "4a", 0.1463, 0.0482, 0.9808], ["O", "4a", 0.1472, 0.4382, 0.6924], ["O", "4a", 0.1805, 0.1963, 0.7892], ["O", "4a", 0.2061, 0.1878, 0.3068], ["O", "4a", 0.2308, 0.3542, 0.3928], ["O", "4a", 0.2675, 0.1443, 0.6042], ["O", "4a", 0.2967, 0.3124, 0.6946], ["O", "4a", 0.322, 0.304, 0.211], ["O", "4a", 0.3504, 0.0613, 0.3074], ["O", "4a", 0.3535, 0.4528, 0.0191], ["O", "4a", 0.3544, 0.4509, 0.2865], ["O", "4a", 0.3653, 0.154, 0.1231], ["O", "4a", 0.3843, 0.0084, 0.5872], ["O", "4a", 0.4139, 0.1048, 0.8947], ["O", "4a", 0.417, 0.2945, 0.0187], ["O", "4a", 0.4536, 0.2399, 0.5934], ["O", "4a", 0.4985, 0.4035, 0.8822]], "relaxed_in": "r²SCAN+U (U = 2.5 eV on Fe)", "starting_structure": "a calculated one from the Materials Project"}, "ground_state": {"method": "r²SCAN+U", "program": "dft", "energy_above_hull_meV_per_atom": 42, "magnetic_order": "ferrimagnetic"}, "notes_on_the_results": {"notes": ["By Löwdin's projections, O17's p orbital along the axis of Vzz holds 1.66 electrons, and the two across it 1.78 each on average; O18's p orbital along the axis of Vzz holds 1.66 electrons, and the two across it 1.78 each on average; O7's p orbital along the axis of Vzz holds 1.66 electrons, and the two across it 1.78 each on average. These counts move charge from anions to cations, so they compare only between sites with like neighbours, and to about 0.03 electron. In our tests an imbalance of under 0.2 electron followed the gradient poorly.", "The gradients are those of the magnetic state, whose order, uneven filling of the orbitals or slight distortion can give a site a gradient or an asymmetry that the structure's symmetry forbids. Where it makes a site's atoms differ, the largest is given. Vzz runs from +1.28 to +1.41 at Fe6 and from +1.26 to +1.38 at Fe10. An NQR line leaves out the hyperfine field of that order, which would split it.", "The remaining notes are on the crystal's structure and ground state.", "The crystal's relaxation began in space group Ia-3d with 80 atoms in the primitive cell, and didn't keep that symmetry.", "The electrons with a U may settle in several states, and this is the lowest that a search found in this cell."]}, "run_times": {"this_property": ["r²SCAN+U single point with electric field gradients (80 atoms, 60 k-points, spin-polarised): 34 min on 16 vCPUs (Intel Xeon).", "r²SCAN+U single point (80 atoms, 60 k-points, spin-polarised): 9.7 min on 32 vCPUs (AMD EPYC).", "Together these used 14 vCPU-hours."]}}